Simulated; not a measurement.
{"material": "amorphous SiO₂/largely crystalline HfO₂ with an oxide layer of 75% Mg and 25% Pr", "family": "dipole layers between amorphous silica and largely crystalline hafnia", "design": {"dopant": "Mg", "codopant": "Pr", "share": 25}, "added_cations_1e14_per_cm2": {"Mg": 5.44, "Pr": 1.81}, "method": "Learned potentials made this structure. NEP89 quenched the two films, and PET-MAD relaxed them, and then, with every mass set to 25 u, melted the middle of the stack at 5000 K, held it at 3200 K for 4.5 ps, cooled it to 1400 K in 9 ps and then to 100 K, and relaxed it. r²SCAN in our DFT code at 500 eV (PAW, Γ point, dipole correction) then relaxed it for up to 12 steps, towards 0.12 eV/Å. Atoms tagged 0 stayed where the potentials put them, and those tagged 2 moved as one body. The undoped stacks' and crystalline oxides' values were calculated beforehand in our DFT code, with the same PAW files. A threshold shift is the vacuum step of a blank, which is the same stack with a layer of HfO₂, less this stack's. The learned potential is poor for open 4f shells, so it melted La in place of Pr, and only the DFT relaxation tells the two apart. There Pr is trivalent, with its 4f electrons held in the core, so their levels are left out of the gap.", "check_against_measurements": "This method missed its check: for six elements, differences between mean shifts were 0.32 V off, where 0.25 was allowed and predicting no change gives 0.44. That supports a large change's direction, and not its size. The other quantities are unchecked. No measured shift was compared for Pr.", "limits": "There is no silicon channel, gate metal or fixed charge, and the layer was put at the interface by hand. The potentials have no explicit long-range electrostatics. PET-MAD's energies favour large dipoles more than r²SCAN's do, so it probably exaggerates differences between layers. The slab's free faces can set its gap. The melt's height is fixed by an assumed volume for each oxide, which the added thickness mostly repeats.", "note": "This is one small glass. Its step scatters from glass to glass by 0.6 to 1.2 V, depending on the layer, so only the mean of many is a prediction. A state's shares are as our DFT code divides it among the atoms, and another division would give other shares.", "caution": "Some of these results are doubtful; see the notes after them.", "zero_of_the_shifts": "The blank only adds HfO₂ to HfO₂, which should shift nothing, yet its vacuum step lies 0.26 ± 0.05 V from that of the stack with no layer, for an unknown cause. So the zero of these shifts is unsure by about that much, and those from the blank were mostly more negative than the measured ones.", "threshold_shift_of_all_cells_V": {"mean": -0.412, "standard_error": 0.072, "cells": 128, "mean_from_the_stack_with_no_layer": -0.147}, "r2SCAN": {"vacuum_step_hafnia_less_silica_eV": -1.902, "slab_gap_eV": 4.22, "highest_filled_state_shares": {"Si": 0.04, "O": 0.94, "Hf": 0.0, "Mg": 0.02, "Pr": 0.0}, "lowest_empty_state_shares": {"Si": 0.0, "O": 0.39, "Hf": 0.6, "Mg": 0.0, "Pr": 0.0}, "threshold_shift_V": -0.403, "largest_force_left_eV_per_angstrom": 0.087, "dopants": {"Mg": {"effective_coordination_number": 4.26, "oxygen_bond_angstrom": 2.041, "share_of_its_oxygens_on_Si": 0.67, "share_of_its_oxygens_on_Hf": 0.54}, "Pr": {"effective_coordination_number": 5.51, "oxygen_bond_angstrom": 2.449, "share_of_its_oxygens_on_Si": 0.75, "share_of_its_oxygens_on_Hf": 0.33}}, "Si_O_Si_bridges": 38, "oxygens_on_one_Si": 20, "O_O_bonds": 0}, "structure_from_the_learned_potentials": {"cell_angstrom": [10.5, 10.5, 28.0], "elements": "Si O Si Si Si O O Si O O Si O O O O O Si O Si O O O O Si O Si Si O O O O Si O O O Si Si Si O O O Si Si Si Si O Si O O O O O O Si O O Si O O O O O O O O O Si O O Si O O Hf Hf O O O O Hf O Hf O O O O O O O Hf O O O O Hf Hf O O O Hf Hf O O Hf Hf O O O Hf O O O O O O O Hf Hf O Hf O O O O O O O O Hf O Hf O Hf Hf O O Hf O Hf O Hf O Hf Hf O Mg O Pr Mg O O O Mg O Mg O Pr O Mg O Mg O", "tags": "00010100000110000111010101100011010000111011011010101100001101001110101121222121112211121121222212212221221122112221221111221112121121122122111111111111111111111", "positions_angstrom": [[4.517, 4.554, 6.014], [3.075, 4.313, 6.707], [4.161, 9.939, 6.031], [5.892, 8.733, 11.561], [8.043, 7.101, 6.097], [4.252, 0.807, 10.054], [4.951, 3.144, 5.358], [3.866, 0.668, 8.512], [1.1, 3.578, 8.374], [8.564, 9.489, 8.463], [5.426, 1.963, 6.374], [8.594, 0.78, 10.631], [1.202, 9.612, 12.993], [9.339, 2.092, 8.102], [1.422, 2.11, 6.267], [8.844, 5.83, 5.5], [1.598, 0.598, 6.847], [6.821, 9.409, 10.428], [4.261, 1.522, 11.514], [4.372, 8.594, 11.216], [9.036, 8.365, 6.159], [4.28, 5.834, 11.822], [6.899, 2.22, 6.94], [5.8, 6.446, 15.634], [2.257, 0.732, 8.326], [5.757, 5.822, 11.129], [8.357, 9.804, 10.056], [7.51, 6.721, 7.594], [4.508, 1.939, 7.728], [8.569, 0.456, 6.205], [1.197, 7.426, 11.159], [10.178, 7.556, 11.466], [5.689, 4.797, 7.121], [2.29, 4.132, 13.644], [2.621, 10.382, 5.812], [6.006, 6.187, 7.893], [9.541, 4.578, 6.216], [8.461, 1.982, 6.721], [6.564, 7.197, 11.737], [5.731, 5.985, 9.49], [9.394, 8.812, 10.835], [9.264, 9.726, 6.995], [2.056, 3.338, 12.253], [5.582, 9.183, 14.516], [1.624, 3.633, 6.821], [3.387, 0.583, 12.533], [1.87, 0.586, 13.103], [5.227, 0.574, 5.56], [6.786, 4.719, 11.712], [0.638, 4.596, 5.956], [1.187, 4.421, 11.375], [5.017, 7.252, 7.172], [9.58, 7.482, 13.034], [9.307, 1.732, 15.451], [9.304, 4.631, 7.849], [4.519, 5.859, 5.023], [5.155, 7.275, 5.546], [0.322, 10.137, 7.04], [5.819, 7.352, 16.992], [4.011, 9.579, 14.98], [6.736, 7.377, 5.162], [7.101, 5.513, 15.441], [4.384, 8.617, 5.125], [4.37, 9.854, 7.671], [9.501, 6.116, 10.889], [9.558, 3.545, 10.287], [10.098, 4.669, 11.345], [8.979, 3.137, 5.699], [6.561, 9.902, 15.574], [10.008, 3.449, 8.734], [3.404, 2.932, 11.462], [9.422, 4.453, 12.81], [3.807, 2.853, 21.457], [2.157, 6.712, 18.61], [9.05, 1.442, 20.972], [3.809, 1.481, 22.931], [2.059, 3.971, 21.155], [2.247, 2.493, 17.233], [0.308, 2.857, 21.452], [7.331, 2.632, 19.452], [5.658, 1.703, 18.854], [2.348, 6.992, 13.902], [5.555, 1.443, 20.971], [3.804, 6.741, 22.902], [10.333, 3.053, 15.522], [9.463, 5.386, 16.876], [9.043, 3.059, 17.779], [2.062, 9.228, 21.143], [5.552, 6.619, 18.894], [5.751, 3.314, 17.419], [7.307, 4.302, 22.975], [0.513, 5.441, 18.857], [3.804, 4.299, 22.977], [0.31, 8.111, 21.423], [5.555, 5.449, 22.541], [9.056, 3.968, 21.16], [4.305, 2.468, 15.451], [3.813, 9.537, 22.961], [9.06, 0.187, 22.549], [0.238, 9.262, 17.462], [5.555, 3.969, 21.165], [0.309, 4.301, 22.97], [7.31, 8.108, 21.427], [3.744, 4.003, 16.766], [0.306, 6.741, 22.895], [5.553, 6.696, 20.949], [3.895, 5.376, 18.315], [9.103, 6.64, 18.66], [5.564, 9.226, 21.146], [2.059, 6.701, 20.945], [0.194, 8.932, 15.4], [4.881, 0.651, 17.324], [7.304, 1.483, 22.932], [0.311, 9.539, 22.961], [0.309, 1.482, 22.922], [8.934, 1.335, 18.808], [3.811, 8.109, 21.425], [7.304, 6.741, 22.904], [7.614, 4.179, 16.936], [0.424, 7.936, 19.15], [0.483, 2.676, 19.264], [3.756, 2.305, 19.351], [9.051, 6.698, 20.946], [7.314, 9.538, 22.966], [7.179, 7.884, 19.296], [4.508, 5.435, 15.472], [0.113, 0.131, 19.038], [2.059, 5.449, 22.534], [9.229, 0.909, 14.035], [7.304, 2.855, 21.458], [7.315, 5.458, 18.496], [3.265, 0.913, 16.123], [9.057, 5.449, 22.536], [2.124, 10.369, 17.48], [7.259, 0.322, 18.409], [5.562, 0.187, 22.55], [2.063, 1.445, 20.97], [0.392, 3.888, 17.55], [9.059, 9.226, 21.144], [2.062, 0.187, 22.547], [5.61, 7.534, 14.452], [1.905, 1.286, 18.936], [2.082, 8.634, 14.901], [3.833, 7.773, 19.293], [9.811, 9.493, 13.747], [1.882, 7.801, 16.896], [0.41, 5.344, 14.634], [7.109, 9.071, 17.457], [1.876, 4.932, 16.503], [1.888, 0.648, 14.732], [1.182, 1.951, 12.491], [3.688, 5.503, 13.661], [7.764, 2.43, 15.575], [8.051, 6.075, 12.534], [5.739, 1.776, 12.043], [7.89, 2.243, 12.132], [8.965, 8.231, 17.458], [2.99, 7.4, 11.589], [9.59, 0.702, 16.742], [6.135, 1.406, 15.892], [6.096, 9.535, 13.006]]}, "structure_after_r2SCAN": {"cell_angstrom": [10.5, 10.5, 28.0], "elements": "Si O Si Si Si O O Si O O Si O O O O O Si O Si O O O O Si O Si Si O O O O Si O O O Si Si Si O O O Si Si Si Si O Si O O O O O O Si O O Si O O O O O O O O O Si O O Si O O Hf Hf O O O O Hf O Hf O O O O O O O Hf O O O O Hf Hf O O O Hf Hf O O Hf Hf O O O Hf O O O O O O O Hf Hf O Hf O O O O O O O O Hf O Hf O Hf Hf O O Hf O Hf O Hf O Hf Hf O Mg O Pr Mg O O O Mg O Mg O Pr O Mg O Mg O", "tags": "00010100000110000111010101100011010000111011011010101100001101001110101121222121112211121121222212212221221122112221221111221112121121122122111111111111111111111", "positions_angstrom": [[4.517, 4.554, 6.014], [3.075, 4.313, 6.707], [4.161, 9.939, 6.031], [5.906, 8.711, 11.394], [8.043, 7.101, 6.097], [4.322, 0.817, 10.031], [4.951, 3.144, 5.358], [3.866, 0.668, 8.512], [1.1, 3.578, 8.374], [8.564, 9.489, 8.463], [5.426, 1.963, 6.374], [8.534, 0.799, 10.588], [1.376, 9.676, 12.707], [9.339, 2.092, 8.102], [1.422, 2.11, 6.267], [8.844, 5.83, 5.5], [1.598, 0.598, 6.847], [6.785, 9.359, 10.223], [4.366, 1.643, 11.423], [4.373, 8.561, 11.136], [9.036, 8.365, 6.159], [4.358, 5.813, 11.707], [6.899, 2.22, 6.94], [6.047, 6.492, 15.258], [2.257, 0.732, 8.326], [5.856, 5.812, 11.089], [8.323, 9.828, 10.028], [7.51, 6.721, 7.594], [4.508, 1.939, 7.728], [8.569, 0.456, 6.205], [1.187, 7.488, 10.929], [10.181, 7.542, 11.322], [5.689, 4.797, 7.121], [2.395, 4.169, 13.5], [2.621, 10.382, 5.812], [6.006, 6.187, 7.893], [9.541, 4.578, 6.216], [8.461, 1.982, 6.721], [6.63, 7.205, 11.658], [5.779, 5.958, 9.469], [9.324, 8.868, 10.942], [9.264, 9.726, 6.995], [2.138, 3.421, 12.086], [5.741, 9.247, 14.247], [1.624, 3.633, 6.821], [3.509, 0.743, 12.481], [1.95, 0.682, 12.893], [5.227, 0.574, 5.56], [6.884, 4.727, 11.709], [0.638, 4.596, 5.956], [1.226, 4.533, 11.28], [5.017, 7.252, 7.172], [9.761, 7.384, 12.948], [9.602, 1.794, 15.077], [9.304, 4.631, 7.849], [4.519, 5.859, 5.023], [5.155, 7.275, 5.546], [0.322, 10.137, 7.04], [6.156, 7.348, 16.63], [4.184, 9.653, 14.693], [6.736, 7.377, 5.162], [7.394, 5.659, 14.854], [4.384, 8.617, 5.125], [4.37, 9.854, 7.671], [9.498, 6.135, 10.733], [9.577, 3.542, 10.293], [10.126, 4.74, 11.26], [8.979, 3.137, 5.699], [6.778, 9.928, 15.268], [10.008, 3.449, 8.734], [3.478, 3.031, 11.277], [9.513, 4.53, 12.75], [4.11, 2.793, 21.064], [2.42, 6.604, 18.143], [9.353, 1.382, 20.579], [4.112, 1.421, 22.538], [2.363, 3.911, 20.762], [2.492, 2.53, 16.867], [0.611, 2.797, 21.059], [7.632, 2.605, 19.078], [5.962, 1.7, 18.468], [2.47, 7.016, 13.612], [5.859, 1.383, 20.578], [4.108, 6.681, 22.509], [10.609, 3.114, 15.192], [9.755, 5.448, 16.409], [9.274, 3.153, 17.409], [2.365, 9.168, 20.75], [5.827, 6.607, 18.518], [6.125, 3.284, 16.986], [7.611, 4.242, 22.583], [0.689, 5.419, 18.499], [4.107, 4.239, 22.584], [0.614, 8.051, 21.03], [5.859, 5.389, 22.148], [9.359, 3.908, 20.767], [4.547, 2.506, 15.091], [4.116, 9.477, 22.568], [9.363, 0.127, 22.156], [0.546, 9.236, 17.144], [5.858, 3.909, 20.772], [0.613, 4.242, 22.577], [7.613, 8.048, 21.034], [4.066, 3.957, 16.516], [0.61, 6.681, 22.502], [5.856, 6.636, 20.556], [4.286, 5.296, 18.048], [9.364, 6.634, 18.287], [5.868, 9.166, 20.753], [2.363, 6.641, 20.552], [0.391, 8.946, 15.077], [5.116, 0.712, 16.954], [7.608, 1.423, 22.54], [0.615, 9.479, 22.568], [0.612, 1.422, 22.529], [9.219, 1.369, 18.396], [4.115, 8.049, 21.032], [7.608, 6.682, 22.511], [7.948, 4.249, 16.433], [0.74, 7.894, 18.768], [0.736, 2.646, 18.866], [4.052, 2.347, 18.94], [9.355, 6.638, 20.553], [7.617, 9.478, 22.574], [7.498, 7.844, 18.925], [4.812, 5.414, 15.217], [0.393, 0.128, 18.659], [2.362, 5.389, 22.141], [9.487, 0.947, 13.692], [7.608, 2.795, 21.065], [7.604, 5.453, 18.022], [3.515, 0.941, 15.716], [9.36, 5.389, 22.143], [2.417, 10.379, 17.115], [7.543, 0.332, 18.005], [5.866, 0.127, 22.157], [2.366, 1.385, 20.577], [0.682, 3.866, 17.167], [9.363, 9.166, 20.751], [2.366, 0.127, 22.154], [5.684, 7.605, 14.158], [2.191, 1.279, 18.542], [2.26, 8.711, 14.543], [4.109, 7.718, 18.874], [9.965, 9.517, 13.411], [2.13, 7.825, 16.519], [0.564, 5.561, 14.351], [7.413, 9.069, 17.094], [2.237, 5.08, 16.412], [1.94, 0.689, 14.524], [1.267, 2.029, 12.265], [3.809, 5.502, 13.507], [8.044, 2.503, 15.108], [8.035, 6.053, 12.725], [5.816, 1.916, 11.989], [7.979, 2.367, 12.059], [9.26, 8.241, 17.108], [2.994, 7.327, 11.398], [9.84, 0.804, 16.39], [6.4, 1.49, 15.546], [6.201, 9.617, 12.748]]}, "notes_on_the_results": {"known_limit": "Where our DFT code holds a lanthanide's 4f shell in the core, it uses pslibrary's PAW files with an added f projector. That projector was set by agreement with VASP, so a repeat in VASP isn't wholly independent. "}, "run_times": ["melt and quench of 2 cells with the learned potential PET-MAD, 64 runs (161 atoms): 2,188 to 4,863 s each on 4 vCPUs (AMD EPYC, Intel Xeon).", "r²SCAN relaxation in our DFT code, 128 runs (161 atoms): 121 to 919 s each on 16 vCPUs (AMD EPYC, Intel Xeon).", "HSE06 single point in our DFT code, 4 runs (161 atoms): 596 to 662 s each on 16 vCPUs (AMD EPYC)."]}